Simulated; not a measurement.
{"formula": "TiCrSi", "space_group": "Pnma", "property": "relaxed structure and formation energy", "method": {"name": "r²SCAN", "program": "dft", "known_error": "On magnetic metals in our tests, it missed measured formation enthalpies by 0.08 eV per atom and volumes by 2% on average. Its competing phases and elements may have used any of our builds. Put on one zero, their energies agreed within 0.13 meV per atom in nine of ten, but about one magnetic run in fifty ended in another state."}, "notes": ["A learned potential took the relaxation's first steps, and DFT finished it. No distortion of lower symmetry was looked for, except any that an order of spins or orbitals brings, so the crystal may be unstable against one.", "The hull is built from a list of measured and predicted phases of these elements, in the same method. Most of those were relaxed by a learned potential and then loosely by DFT, which in a few left the potential's cell as it was.", "In our tests the cohesive energies of 22 transition metals missed by 0.4 eV per atom on average, and a compound carries its elements' errors in proportion.", "The states at the Fermi level are averaged over about 0.1 eV.", "The formation energy is relative to ω-Ti (lower in r²SCAN than its usual form), antiferromagnetic bcc Cr and diamond Si.", "Our list of phases has no other structure of this formula, so none was compared.", "r²SCAN puts the magnetic metals Cr, Fe and Co too low in energy beside many of their compounds, so one that has been made can seem unstable, most of all where that element is among its competing phases. In our tests, the formation energies of CoSb, Co₂P, Zr₂Co, HfCo₂, FeGe, FeSi and Cr₃Si lay about 0.1 to 0.2 eV per atom above measured ones, but those of Pt's alloys with Cr or Fe (CrPt₃, FePt, FePt₃ and Fe₃Pt) lay about as far below.", "r²SCAN can give a metal moments that are too large, or that the real one lacks, and can choose the wrong order."], "structure": {"cell": {"a": 6.469, "b": 3.402, "c": 7.705}, "sites": [["Ti", "4c", 0.0397, 0.25, 0.1681], ["Cr", "4c", 0.1295, 0.25, 0.5604], ["Si", "4c", 0.2546, 0.25, 0.8609]], "relaxed_in": "r²SCAN", "before_relaxation": {"source": "a calculated one from the Open Quantum Materials Database", "space_group": "Pnma", "cell": {"a": 6.547, "b": 3.238, "c": 7.683}, "sites": [["Ti", "4c", 0.0485, 0.25, 0.166], ["Cr", "4c", 0.1241, 0.25, 0.5622], ["Si", "4c", 0.2516, 0.25, 0.8626]]}}, "values": {"formation_energy_eV_per_atom": -0.542, "energy_above_hull_meV_per_atom": 10, "cohesive_energy_eV_per_atom": 4.82, "band_gap_eV": 0.0, "states_at_fermi_level_per_eV_per_atom": 0.52, "unenhanced_sommerfeld_coefficient_mJ_per_K2_per_mol_of_atoms": 1.23, "density_g_per_cm3": 5.01, "volume_Å3_per_atom": 14.13, "magnetic_order": "antiferromagnetic", "kind_of_order_is_decided_in_this_method": true, "net_moment_μB_per_formula_unit": 0.0, "dimensions_of_bonding": 3, "is_polar": false, "nearest_neighbours_Å": {"Cr–Si": 2.41, "Ti–Si": 2.56}, "neighbours": {"Ti": "5 Si (2 at 2.56, 2 at 2.62 and 1 at 2.74 Å), 6 Cr at 2.86 to 3.18 Å and 6 Ti (2 at 3.14, 2 at 3.40 and 2 at 3.47 Å)", "Cr": "4 Si (2 at 2.41, 1 at 2.45 and 1 at 2.50 Å), 2 Cr at 2.56 Å and 6 Ti at 2.86 to 3.18 Å", "Si": "4 Cr (2 at 2.41, 1 at 2.45 and 1 at 2.50 Å) and 5 Ti (2 at 2.56, 2 at 2.62 and 1 at 2.74 Å)"}, "shortest_distances_of_other_pairs_Å": {"Si–Si": 3.4}, "lowest_mixture_of_other_formulas": [{"formula": "Ti3Cr2Si3", "space_group": "P6_3/mcm", "share_of_atoms": 0.889, "formation_energy_eV_per_atom": -0.621, "structure_is_by_analogy": true}, {"formula": "Cr", "share_of_atoms": 0.111}], "energy_above_that_mixture_meV_per_atom": 10}, "notes_on_the_results": {"notes": ["The relaxed crystal is itself among the listed phases, one built by analogy with a form of HfCrSi."]}, "run_times": {"relaxation_and_ground_state": ["The learned potential PET-OMat, first guess at the structure, which DFT may not use (12 atoms): 10 s on 4 vCPUs (AMD EPYC).", "r²SCAN single point, 8 runs (12 atoms): from 8 s (60 k-points, spin-polarised) to 43 s (540 k-points) on 4 vCPUs, summing to 3.3 min.", "r²SCAN single point, 26 runs (spin-polarised): from 8 s (12 atoms, 270 k-points, light settings) to 50 s (24 atoms, 150 k-points, light settings) on 16 vCPUs, summing to 9.0 min.", "r²SCAN relaxation, 6 runs (12 atoms): from 6 s (240 k-points, 6 steps) to 32 s (192 k-points, spin-polarised, 8 steps) on 16 vCPUs (AMD EPYC), summing to 2.0 min.", "r²SCAN single point, 2 runs (12 atoms, spin-polarised, light settings): 22 s (288 k-points) and 25 s (270 k-points) on 16 vCPUs (AMD EPYC).", "r²SCAN single point with band energies (12 atoms, 540 k-points, bands at 232 k-points, spin-polarised): 41 s on 16 vCPUs (AMD EPYC).", "Together these used 3.5 vCPU-hours."]}}